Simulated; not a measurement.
{"formula": "Ta2PdSe4S2", "space_group": "C2/m", "property": "one free layer's structure and bands, and the energy to peel it off the crystal", "method": {"name": "r²SCAN+rVV10", "program": "dft", "known_error": "In our tests its exfoliation energies lay within the wide scatter of measurements for three crystals and 35% under the one measurement for a fourth, and of gapless layers only graphene has been compared, whose work function it put 0.3 eV too low."}, "notes": ["The layer's values leave out spin–orbit coupling.", "The shortest contact between the crystal's layers is S–S.", "The layer was relaxed with about 14 Å of vacuum between its images, keeping its symmetry, and wasn't tested for distortions or unstable vibrations. Its cell is converged to about 0.3% by its stress, with any steps made between relaxations in fixed cells.", "The space group and the ground state are the bulk crystal's, as are the sizes of the errors in the later notes, though their warnings about the method hold for the layer too."], "caution": "Some of these results are doubtful; see the notes after them.", "structure": {"free_layer": {"layer_group_in_its_standard_setting": "c2/m11", "cell": {"a": 3.337, "b": 9.566, "gamma": 100.05}, "columns": ["element", "x", "y", "height_Å"], "atoms": [["Pd", 0.0, 0.0, 0.0], ["Ta", 0.3523, 0.7046, -0.422], ["Ta", 0.6477, 0.2954, 0.422], ["Se", 0.1062, 0.2125, -1.428], ["Se", 0.7574, 0.5149, -1.376], ["Se", 0.2426, 0.4851, 1.376], ["Se", 0.8938, 0.7875, 1.428], ["S", 0.9186, 0.8371, -1.759], ["S", 0.0814, 0.1629, 1.759]], "relaxed_in": "r²SCAN+rVV10"}, "bulk_crystal": {"cell": {"a": 12.397, "b": 3.335, "c": 10.189, "beta": 114.81}, "sites": [["Pd", "2a", 0, 0, 0], ["Ta", "4i", 0.3232, 0, 0.7139], ["Se", "4i", 0.0031, 0, 0.2431], ["Se", "4i", 0.3399, 0, 0.4543], ["S", "4i", 0.2066, 0, 0.125]], "relaxed_in": "r²SCAN+rVV10", "starting_structure": "a calculated one, made by putting other elements into a structure from the Materials Project or the Crystallography Open Database and relaxing it with the learned potential PET-OMat"}}, "values": {"exfoliation_energy_meV_per_Å2": 22.8, "exfoliation_energy_meV_per_atom": 80, "layer_band_gap_eV": 0.0, "layer_states_at_fermi_level_per_eV_per_atom": 0.17, "layer_band_overlap_eV": 0.38, "layer_work_function_eV": 5.36, "layer_magnetic_order": "none", "layer_thickness_between_outermost_nuclei_Å": 3.52, "layer_strain_when_freed_percent": {"least": -0.3, "greatest": 0.1}, "layer_spacing_in_the_crystal_Å": 6.07, "shortest_contact_between_layers_Å": 3.57}, "ground_state": {"method": "r²SCAN+rVV10", "program": "dft", "energy_above_hull_meV_per_atom": 6, "magnetic_order": "none"}, "notes_on_the_results": {"notes": ["The layer's bands overlap only slightly, and the method makes gaps too narrow, so the real layer may have one.", "The remaining notes are on the crystal's structure and ground state.", "The crystal lies 6 meV per atom above another structure of this formula, one from OQMD in space group C2/m too but with its atoms arranged differently."]}, "run_times": {"this_property": ["r²SCAN+rVV10 single point, 14 runs (9 atoms): from 10 s (102 k-points, cell with vacuum) to 39 s (1,122 k-points) on 16 vCPUs (AMD EPYC), summing to 6.5 min.", "r²SCAN+rVV10 relaxation in a fixed cell, 4 runs (9 atoms, 102 k-points, cell with vacuum): from 19 s (5 steps) to 22 s (4 steps) on 16 vCPUs (AMD EPYC), summing to 84 s.", "r²SCAN+rVV10 single point with band energies, 3 runs (9 atoms, 102 k-points, cell with vacuum): from 14 s (bands at 25 k-points) to 19 s (bands at 114 k-points) on 16 vCPUs (AMD EPYC), summing to 51 s.", "Together these used 2.3 vCPU-hours."]}}